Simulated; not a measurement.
{"formula": "C16H12BrFO2S", "space_group": "P-1", "property": "band gap", "method": {"name": "HSE06, without phonons or spin–orbit coupling, but for the values that name the coupling", "program": "dft", "known_error": "In our tests on crystals of molecules or rare-gas atoms, HSE06's gap was 2 to 4.6 eV narrower than our G₀W₀'s and 3.8 narrower than one measured band gap, though 0.3 above one edge of absorption."}, "notes": ["Coordinates of k are in the reciprocal axes of the conventional cell."], "structure": {"cell": {"a": 7.575, "b": 8.522, "c": 12.055, "alpha": 96.14, "beta": 92.94, "gamma": 113.48}, "sites": [["C", "2i", 0.0095, 0.3113, 0.4159], ["C", "2i", 0.0238, 0.1771, 0.577], ["C", "2i", 0.104, 0.463, 0.8777], ["C", "2i", 0.1153, 0.2602, 0.4901], ["C", "2i", 0.1672, 0.8587, 0.4077], ["C", "2i", 0.1831, 0.7226, 0.57], ["C", "2i", 0.189, 0.649, 0.8693], ["C", "2i", 0.2002, 0.0701, 0.1095], ["C", "2i", 0.2673, 0.9234, 0.9324], ["C", "2i", 0.2719, 0.8059, 0.4824], ["C", "2i", 0.2804, 0.7402, 0.7875], ["C", "2i", 0.2846, 0.072, 0.9998], ["C", "2i", 0.3347, 0.9199, 0.8267], ["C", "2i", 0.3838, 0.2252, 0.9558], ["C", "2i", 0.4311, 0.0732, 0.7836], ["C", "2i", 0.4538, 0.2231, 0.851], ["H", "2i", 0.0539, 0.588, 0.1281], ["H", "2i", 0.0775, 0.377, 0.3472], ["H", "2i", 0.1276, 0.1582, 0.1163], ["H", "2i", 0.1456, 0.393, 0.8103], ["H", "2i", 0.1536, 0.4393, 0.9583], ["H", "2i", 0.0947, 0.9412, 0.1181], ["H", "2i", 0.2325, 0.9296, 0.3405], ["H", "2i", 0.2643, 0.2823, 0.4798], ["H", "2i", 0.3117, 0.113, 0.1806], ["H", "2i", 0.4223, 0.8303, 0.4743], ["H", "2i", 0.4043, 0.3467, 0.0043], ["H", "2i", 0.4802, 0.0745, 0.701], ["O", "2i", 0.1772, 0.7579, 0.9576], ["O", "2i", 0.4744, 0.2634, 0.3598], ["S", "2i", 0.3177, 0.6446, 0.6598], ["Br", "2i", 0.4226, 0.5631, 0.2062], ["F", "2i", 0.1264, 0.1288, 0.6503]], "relaxed_in": "r²SCAN+rVV10", "starting_structure": "a measured one from the Crystallography Open Database"}, "values": {"band_gap_eV": 4.41, "gap_type": "indirect", "valence_top_at": "zone-boundary point k = (0.5, 0, −0.5)", "conduction_bottom_at": "zone-boundary point k = (0.5, −0.5, 0)", "least_direct_gap_eV": 4.49, "least_direct_gap_at": "Γ", "band_gap_with_spin_orbit_eV": 4.41}, "ground_state": {"method": "r²SCAN+rVV10", "program": "dft", "energy_above_hull_meV_per_atom": 252, "band_gap_eV": 3.53, "magnetic_order": "none"}, "notes_on_the_results": {"notes": ["Spin–orbit coupling doesn't change the gap in r²SCAN on this structure, and so is taken not to change HSE06's."]}, "run_times": {"this_property": ["HSE06 single point with band energies (66 atoms, 12 k-points, bands at 8 k-points): 76 s on 32 vCPUs (Intel Xeon).", "r²SCAN single point, 2 runs (66 atoms): 12 s (18 k-points) and 19 s (75 k-points) on 16 vCPUs.", "r²SCAN single point with band energies, 2 runs (66 atoms, 18 k-points): 29 s (bands at 96 k-points) and 38 s (bands at 45 k-points) on 16 vCPUs.", "r²SCAN+SOC single point with band energies (66 atoms, 18 k-points, with a search for the band edges over many further k-points): 67 s on 16 vCPUs (Intel Xeon).", "Together these used 85 vCPU-minutes.", "Of these, the runs added for a study of the band edges with spin–orbit coupling (methods run: r²SCAN, r²SCAN+SOC) used 44 vCPU-minutes.", "A calculation may also rest on runs that weren't added for it."]}}